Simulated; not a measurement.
{"formula": "YZr2Ir3", "space_group": "P4/mmm", "property": "Mössbauer parameters", "of": {"nucleus": "193Ir"}, "method": {"name": "r²SCAN", "program": "our DFT code", "known_error": "In our tests its isomer shifts missed 7 measured ones by 0.12 mm/s on average, of a range of 2.5, but none was in an alloy."}, "notes": ["The parameters are for atoms at rest. They are calculated with harder PAW data than usual. Velocities are for the γ ray of 73 keV. The splitting has the sign of eQVzz, for the ground level's tabulated quadrupole moment Q of +751 mb (Stone, IAEA, INDC(NDS)-0833, 2021). A site's number counts its element's sites in the structure's order.", "The hyperfine field rests on the calculated magnetic order, leaves out its orbital and dipolar parts, which can be as large, and isn't given as a value. It has hardly been tested at this nucleus, and may be several times off.", "The isomer shift is against Ir metal, from the density at the nucleus by a straight line that is fitted to the measured shifts of 7 sites. So few sites make the known error itself unsure, and five of them are complex ions, which we calculated in salts of our own choice. We have compared this nucleus's splitting with measurement in only one oxide, where they agreed.", "Spin–orbit coupling is left out, which can move the gradients at and beside Ir. In our tests it moved some heavy elements' by next to nothing, and Bi's in Bi₂Se₃ by over half.", "In our repeats, our DFT code's and VASP's largest splittings of this nucleus differed by over a quarter in 8 of 34 crystals."], "caution": "Some of these results are doubtful; see the notes after them.", "structure": {"cell": {"a": 3.252, "c": 10.603}, "sites": [["Y", "1a", 0, 0, 0], ["Zr", "2g", 0, 0, 0.3383], ["Ir", "1d", 0.5, 0.5, 0.5], ["Ir", "2h", 0.5, 0.5, 0.1936]], "relaxed_in": "r²SCAN", "starting_structure": "a calculated one from the Alexandria database"}, "values": {"sites": {"Ir1": {"isomer_shift_mm_per_s": 1.35, "contact_hyperfine_field_T": null}, "Ir2": {"isomer_shift_mm_per_s": 1.35, "contact_hyperfine_field_T": null}}, "mean_isomer_shift_mm_per_s": 1.35}, "ground_state": {"method": "r²SCAN", "program": "our DFT code", "energy_above_hull_meV_per_atom": 58, "magnetic_order": "antiferromagnetic", "kind_of_order_is_decided_in_this_method": false}, "notes_on_the_results": {"notes": ["The run for the nuclei lost most of the crystal's weak moments, so its values aren't those of the magnetic state.", "At Ir1 the calculation gives a contact hyperfine field of zero.", "At Ir2 the calculation gives a contact hyperfine field of −0.7 to +0.7 T, counted as positive along the crystal's net spin moment.", "By Löwdin's projections, Ir1's d orbitals hold 8.05 electrons, and dxy + dx²−y² − (dxz + dyz)/2 − dz² is −0.01, with z along the axis of Vzz; Ir2's d orbitals hold 8.06 electrons, and dxy + dx²−y² − (dxz + dyz)/2 − dz² is −0.13, with z along the axis of Vzz. These counts move charge from anions to cations, so they compare only between sites with like neighbours, and to about 0.03 electron. A positive imbalance makes Vzz more positive, but uneven p orbitals, which aren't counted, often outweigh it.", "The remaining notes are on the crystal's structure and ground state.", "The magnetic order is undecided, since the lowest states are too close to rank with confidence. Only some starts reach its moments, and DFT often gives such a metal moments that the real one lacks, so this one's may not be real.", "The moments vanish in a run with spin–orbit coupling, so the magnetic order that is given may exist only without it."]}, "run_times": {"this_property": ["Our DFT code, r²SCAN single point with electric field gradients, 2 runs (6 atoms, spin-polarised, 800 eV cutoff): 4.3 min (1,568 k-points) and 9.0 min (3,528 k-points) on 16 vCPUs (AMD EPYC).", "Our DFT code, r²SCAN single point (6 atoms, 768 k-points, spin-polarised): 84 s on 4 vCPUs (AMD EPYC).", "Together these used 3.6 vCPU-hours."]}}